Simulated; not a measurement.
{"formula": "BaGeSi3O9", "space_group": "P-6c2", "property": "electronic permittivity and Born charges", "method": {"name": "HSE06 perturbation theory, with the ions held, on the structure from r²SCAN", "program": "dft", "known_error": "In our tests of HSE06 on 19 crystals without moments, the electronic permittivity was typically 2% from the measured one, and at worst 35% too low."}, "notes": ["The indices and the reflectance, at normal incidence, hold well below the gap and above the vibrations, and the polarisability is by Clausius and Mossotti's relation. A single permittivity is a mean over directions, and the single index and the reflectance follow from the mean electronic permittivity. The principal indices are listed lowest first, and the birefringence is their spread.", "Tensors have x along a and y in the plane of a and b, and a Born tensor is that of the atom at its site's listed position, with a row for each direction of the field. An element's sites are numbered in the structure's order.", "The structure's stability wasn't tested in HSE06.", "The remaining notes are on the crystal's structure and ground state.", "The gap in r²SCAN is typically 20 to 30% too narrow, by our tests."], "structure": {"cell": {"a": 6.599, "c": 9.572}, "sites": [["Ba", "2a", 0, 0, 0], ["Ge", "2c", "1/3", "2/3", 0], ["Si", "6k", 0.4529, 0.039, 0.25], ["O", "6k", 0.4075, 0.2635, 0.25], ["O", "12l", 0.1013, 0.4281, 0.1097]], "relaxed_in": "r²SCAN", "starting_structure": "a calculated one from the Materials Cloud three-dimensional crystals database, as copied in the data set Massive Atomic Diversity"}, "values": {"electronic_permittivity": 2.73, "refractive_index": 1.65, "principal_refractive_indices": [1.639, 1.658, 1.658], "birefringence": 0.019, "reflectance_below_the_gap": 0.06, "electronic_polarisability_Å3_per_formula_unit": 15.7, "electronic_permittivity_tensor": [[2.75, 0, 0], [0, 2.75, 0], [0, 0, 2.69]], "born_charges_e": [{"site": "Ba", "mean": 2.73, "tensor": [[2.95, 0, 0], [0, 2.95, 0], [0, 0, 2.28]]}, {"site": "Ge", "mean": 4.15, "tensor": [[3.96, 0, 0], [0, 3.96, 0], [0, 0, 4.52]]}, {"site": "Si", "mean": 3.29, "tensor": [[3.01, 0.05, 0], [0.27, 3.63, 0], [0, 0, 3.23]]}, {"site": "O1", "mean": -1.8, "tensor": [[-1.51, 0.39, 0], [0.35, -2.75, 0], [0, 0, -1.14]]}, {"site": "O2", "mean": -1.89, "tensor": [[-1.67, -0.18, 0.63], [-0.25, -1.81, 0.27], [0.61, 0.19, -2.18]]}]}, "ground_state": {"method": "r²SCAN", "program": "dft", "energy_above_hull_meV_per_atom": 0, "magnetic_order": "none"}, "run_times": {"this_property": ["HSE06 single point (28 atoms, 18 k-points): 38 s on 16 vCPUs (AMD EPYC).", "HSE06 DFPT permittivity and Born charges with their ground state (28 atoms, 18 k-points): 3.6 min on 16 vCPUs (AMD EPYC).", "Together these used 67 vCPU-minutes."]}}